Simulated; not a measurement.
{"formula": "Ba5Sb5As2", "space_group": "C2/m", "property": "vacancy", "of": {"defect": "Sb vacancy", "site": ["Sb", "4i", 0.0573, 0, 0.3142], "ends_as": "As on Sb's site beside a vacancy of As", "charge": 0}, "method": {"name": "r²SCAN+rVV10 supercell, relaxed in a fixed cell", "program": "dft", "known_error": "In 25 pure metals the vacancy's energy was 0.3 eV from the measured one on average and up to 1.1 eV off; no alloy or metallic compound was checked, and of magnetic compounds only two oxides, whose O vacancies were 0.3 and 0.9 eV too high."}, "notes": ["It is in a supercell of 48 atoms that repeats every 9.6 Å.", "Its cell was run without spin, so no moment was looked for.", "In the compound the chemical potential of Sb is at most its element's, and wherever it is lower, the vacancy costs less by as much.", "An element's sites are numbered in the order in which the structure lists them.", "The values leave out spin–orbit coupling."], "structure": {"cell": {"a": 17.149, "b": 4.798, "c": 12.806, "beta": 126.58}, "sites": [["Ba", "2a", 0, 0, 0], ["Ba", "4i", 0.308, 0, 0.4182], ["Ba", "4i", 0.3769, 0, 0.1861], ["Sb", "2c", 0, 0, 0.5], ["Sb", "4i", 0.0573, 0, 0.3142], ["Sb", "4i", 0.3005, 0, 0.8664], ["As", "4i", 0.3732, 0, 0.7275]], "relaxed_in": "r²SCAN+rVV10", "starting_structure": "a calculated one from the Alexandria database"}, "values": {"formation_energy_with_its_atom_put_in_its_element_eV": 0.08, "the_same_with_no_atom_moved_eV": 0.61, "element_as": "rhombohedral Sb (space group R-3m)", "change_of_net_moment_muB": null}, "ground_state": {"method": "r²SCAN+rVV10", "program": "dft", "energy_above_hull_meV_per_atom": 113, "magnetic_order": "none"}, "notes_on_the_results": {"notes": ["Of the sites that DFT relaxed, the cheapest is Sb2. The energy with no atom moved is rough, since it adds the gain by relaxing as found on the relaxation's coarser k-points.", "Relaxing moves the nearest atoms: 2 As by between 2.49 Å inwards and 0.04 Å outwards; 1 Sb by 0.11 Å inwards. One As atom moves into the empty site and leaves its own, so the defect is an antisite beside a vacancy of As. The distances that shorten by 0.4 Å or more, to under 3.6 Å, are 1 As–Ba from 3.73 to 3.27 Å, 1 As–Ba from 6.08 to 3.39 Å, 1 As–Ba from 5.89 to 3.51 Å, 1 As–Sb from 5.15 to 2.71 Å and 1 As–As from 4.80 to 3.21 Å.", "The final run's finer k-points raised the vacancy's energy by 0.13 eV, which is included. A learned potential (PET-OMat) gave DFT its first guesses. It also pushed the atoms around this vacancy to look for other minima, and the lowest that it reached in that way led DFT to the form that counts. Such a search can miss a still lower one. Also relaxed: Sb2 from its first guess, 0.06 eV higher (its largest move is Sb's 0.72 Å); Sb1, 0.53 eV higher (its largest move is Sb's 0.39 Å). Part of that comparison is only on the relaxation's coarser k-points. A further site was relaxed only with that potential, which can't rule out Sb3."]}, "run_times": {"this_property": ["The learned potential PET-OMat, relaxations of a supercell with a vacancy (47 atoms, 3 defect positions): 31 s on 16 vCPUs (Intel Xeon).", "r²SCAN+rVV10 relaxation in a fixed cell, 6 runs (12 k-points): from 66 s (47 atoms, 7 steps) to 3.7 min (47 atoms, 10 steps) on 16 vCPUs (Intel Xeon), summing to 13 min.", "r²SCAN+rVV10 single point, 6 runs: from 22 s (47 atoms, 12 k-points) to 4.2 min (47 atoms, 90 k-points) on 16 vCPUs (Intel Xeon), summing to 12 min.", "r²SCAN+rVV10 single point (12 atoms, 48 k-points): 16 s on 4 vCPUs (Intel Xeon).", "Together these used 7.0 vCPU-hours.", "Its runs, timed or not, include those on the perfect crystal, but not any shared ones behind its element's energy."]}}